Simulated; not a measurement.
{"formula": "BaLa2RuO7", "space_group": "P2_1/c", "property": "electric field gradients and quadrupole couplings", "method": {"name": "r²SCAN", "program": "dft", "known_error": "In our tests on 74 crystals, none a known magnet or with a U, 83 quadrupole couplings lay typically 10% from the measured ones, but small ones can be far off, and in four salts with nearly degenerate d orbitals Fe's Mössbauer splittings were mostly 1.6 to 3 times too large."}, "notes": ["The gradients are for atoms at rest. Vzz is the tensor's principal value of largest size. A coupling is the size of eQVzz/h, for the isotope's tabulated quadrupole moment Q (Stone, IAEA, INDC(NDS)-0833, 2021). A site's number counts its element's sites in the structure's order.", "The remaining notes are on the crystal's structure and ground state.", "r²SCAN can choose the wrong magnetic order, or give one to a crystal that really has none."], "caution": "Some of these results are doubtful; see the notes after them.", "structure": {"cell": {"a": 8.771, "b": 5.803, "c": 12.829, "beta": 104.35}, "sites": [["Ba", "4e", 0.0132, 0.0226, 0.3629], ["La", "4e", 0.3008, 0.5166, 0.4203], ["La", "4e", 0.4326, 0.0071, 0.634], ["Ru", "4e", 0.2195, 0.0276, 0.1618], ["O", "4e", 0.0035, 0.0211, 0.154], ["O", "4e", 0.1918, 0.2416, 0.0446], ["O", "4e", 0.2042, 0.7393, 0.5641], ["O", "4e", 0.2438, 0.202, 0.7554], ["O", "4e", 0.2625, 0.6648, 0.7865], ["O", "4e", 0.442, 0.0405, 0.1741], ["O", "4e", 0.491, 0.2347, 0.4924]], "relaxed_in": "r²SCAN", "starting_structure": "a guess, made by putting other elements into another crystal's structure, and relaxing or resizing it with learned potentials"}, "values": {"sites": {"Ba": {"Vzz_1e21_V_per_m2": 7.9, "asymmetry": 0.81, "isotope": "137Ba", "quadrupole_coupling_size_MHz": 45.1, "highest_NQR_line_MHz": 24.8}, "La1": {"Vzz_1e21_V_per_m2": -5.75, "asymmetry": 0.74, "isotope": "139La", "quadrupole_coupling_size_MHz": 28.6, "highest_NQR_line_MHz": 5.78}, "La2": {"Vzz_1e21_V_per_m2": -13.1, "asymmetry": 0.41, "Vzz_axis": "at 30° to its shortest bond (to O)", "isotope": "139La", "quadrupole_coupling_size_MHz": 65.1, "highest_NQR_line_MHz": 13.7}, "Ru": {"Vzz_1e21_V_per_m2": -8.34, "asymmetry": 0.32, "isotope": "101Ru", "quadrupole_coupling_size_MHz": 92.7, "highest_NQR_line_MHz": 27.3}, "O1": {"Vzz_1e21_V_per_m2": -4.41, "asymmetry": 0.39, "isotope": "17O", "quadrupole_coupling_size_MHz": 2.73, "highest_NQR_line_MHz": 0.796}, "O2": {"Vzz_1e21_V_per_m2": 4.62, "asymmetry": 0.87, "isotope": "17O", "quadrupole_coupling_size_MHz": 2.86, "highest_NQR_line_MHz": 0.773}, "O3": {"Vzz_1e21_V_per_m2": 6.2, "asymmetry": 0.21, "isotope": "17O", "quadrupole_coupling_size_MHz": 3.84, "highest_NQR_line_MHz": 1.14}, "O4": {"Vzz_1e21_V_per_m2": 6.49, "asymmetry": 0.16, "isotope": "17O", "quadrupole_coupling_size_MHz": 4.02, "highest_NQR_line_MHz": 1.2}, "O5": {"Vzz_1e21_V_per_m2": 4.04, "asymmetry": 1.0, "isotope": "17O", "quadrupole_coupling_size_MHz": 2.5, "highest_NQR_line_MHz": 0.662}, "O6": {"Vzz_1e21_V_per_m2": -4.17, "asymmetry": 0.8, "isotope": "17O", "quadrupole_coupling_size_MHz": 2.58, "highest_NQR_line_MHz": 0.706}, "O7": {"Vzz_1e21_V_per_m2": -0.87, "asymmetry": 0.64, "isotope": "17O", "quadrupole_coupling_size_MHz": 0.537, "highest_NQR_line_MHz": 0.151}}}, "ground_state": {"method": "r²SCAN", "program": "dft", "energy_above_hull_meV_per_atom": 0, "magnetic_order": "antiferromagnetic"}, "notes_on_the_results": {"notes": ["The gradients are those of the magnetic state, whose order, uneven filling of the orbitals or slight distortion can give a site a gradient or an asymmetry that the structure's symmetry forbids. Where it makes a site's atoms differ, the largest is given. Vzz runs from +7.49 to +7.90 at Ba, from −8.34 to −8.07 at Ru and from −4.03 to +4.04 at O5. An NQR line leaves out the hyperfine field of that order, which would split it.", "Where the asymmetry is near 1, Vzz's sign and axis say little.", "The remaining notes are on the crystal's structure and ground state.", "Without a U, the gap in r²SCAN of a compound with moments on an open d shell can be several times too narrow.", "The ground state leaves out spin–orbit coupling, which is strong on Ru, and can change or remove the moments, and with them the order and any gap."]}, "run_times": {"this_property": ["r²SCAN single point with electric field gradients (88 atoms, 72 k-points, spin-polarised): 4.5 min on 32 vCPUs (AMD EPYC)."]}}